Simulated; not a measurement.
{"formula": "Al5Si", "space_group": "Cm", "property": "orbital make-up of the electronic states", "method": {"name": "r²SCAN, with Löwdin's projections of the states", "program": "our DFT code", "known_error": "In our tests on 61 crystals, our DFT code and VASP agreed within 0.05 eV on a centre and 1 point on a share nine times in ten, but another choice of orbitals often changes a share by 10 to 60% of itself, and typically moves a centre by 0.1 eV, or by 0.3 for an early metal's d and 0.7 for a metal's p."}, "notes": ["Our DFT code projects the states on free atoms' orbitals, made orthogonal by Löwdin's method, and our own script averages over energy, so counts and shares are approximate.", "A shell's centre is the mean energy of the middle 80% of its filled states, over all its element's atoms, and its marks are the means around their 10% and 90% points. Its count includes its share of the bonds, so a formally empty shell has one too.", "Energies are from the Fermi level, and states are counted down to −17 eV. A shell may have gaps between its marks, so its centre is a mean and needn't be a level. Weight in a distant band can pull a mark far out, and the centre too.", "Densities of states are of both spins, and are converged to about 5%, except beside narrow peaks and in dips. Those at the Fermi level are averaged over about 0.1 eV, so beside a steep edge they take in its tail.", "The rest of the states lies in shells that aren't named, such as most elements' outer s, or in no orbital, as between the atoms."], "structure": {"cell": {"a": 10.447, "b": 2.82, "c": 6.617, "beta": 106.02}, "sites": [["Al", "2a", 0, 0, 0], ["Al", "2a", 0.0498, 0, 0.6126], ["Al", "2a", 0.327, 0, 0.6736], ["Al", "2a", 0.3828, 0, 0.2686], ["Al", "2a", 0.664, 0, 0.3332], ["Si", "2a", 0.7171, 0, 0.9432]], "relaxed_in": "r²SCAN", "starting_structure": "a calculated one from the Alexandria database"}, "values": {"filled_shells": {"Al 3p": {"electrons_per_atom": 2.0, "centre_eV": -4.8, "lower_mark_eV": -9.8, "upper_mark_eV": -0.9}, "Si 3p": {"electrons_per_atom": 2.6, "centre_eV": -4.43, "lower_mark_eV": -9.1, "upper_mark_eV": -0.8}}, "states_at_the_fermi_level_per_eV_per_atom": 0.39, "mean_states_per_eV_per_atom_in_ranges_from_the_fermi_level": {"−1.5 to 0 eV": 0.37, "−0.3 to 0 eV": 0.38, "0 to 0.3 eV": 0.39, "0 to 1.5 eV": 0.4}, "shares_at_the_fermi_level_percent": {"Al 3p": 51, "Si 3p": 14, "the rest": 35}, "states_at_the_fermi_level_per_eV_per_atom_of_its_element": {"Al 3p": 0.24, "Si 3p": 0.33}}, "ground_state": {"method": "r²SCAN", "program": "our DFT code", "energy_above_hull_meV_per_atom": 132, "magnetic_order": "none"}, "notes_on_the_results": {"notes": ["Within 1.5 eV of the Fermi level the density of states, per eV and atom and averaged over about 0.1 eV, is highest (0.43) at +1.20 eV. Within 1.5 eV of the Fermi level it is lowest (0.34) at −1.20 eV."]}, "run_times": {"this_property": ["Our DFT code, r²SCAN single point with density of states (6 atoms, 1,014 k-points, 6,336-point k-mesh for the density of states): 19 s on 16 vCPUs (AMD EPYC)."]}}